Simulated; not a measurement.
{"formula": "TmPt2Si2", "space_group": "I4/mmm", "property": "optical response and colour of a metal", "method": {"name": "r²SCAN", "program": "our DFT code", "known_error": "In our tests on 21 metals, its reflectance near 633 nm missed the measured one by 4 percentage points in the median, but by 19 to 28 in copper, TiN and AuAl₂, and in an earlier test by 38 in VN."}, "notes": ["The spectrum is that of independent particles, without local fields or spin–orbit coupling. The free electrons' damping isn't calculated, but taken as 0.1 eV. The transitions between bands are smeared by 0.1 eV, and their lifetimes, which would smooth peaks and dips, are left out.", "A reflectance is a flat surface's at normal incidence, and the colour is that of its mirror reflection in daylight. They and ε are means over polarisations. The film is free-standing and has that mean ε, and the sunlight is AM1.5G. The sphere is far smaller than the wavelength, and a value for a range is a mean over photon energy.", "The 4f electrons of Tm are held in the core, so every transition from or to them is missing.", "The lowest plasmon is taken as the first energy at which ε₁ rises through zero with an ε₂ under 2, or under 5 if that zero is sharp. The strongest peak of energy loss can lie far higher. Over 8 eV ε₁ often grazes zero, so the plasmon can be many eV wide, and another zero could have counted. Its energy hasn't been tested against measurement.", "The remaining notes are on the crystal's structure and ground state.", "A real form can lie above another if it is made at high pressure or temperature. DFT can also misrank two forms, as r²SCAN puts rutile above anatase, and hcp Co above bcc.", "Tm is calculated as trivalent, with its 4f electrons held in the core, so their moment and levels are left out. Its PAW file is pslibrary's, regenerated with an added f projector that was set by agreement with VASP.", "The ground state's values with spin–orbit coupling are our DFT code's without it, plus the changes that VASP finds in r²SCAN, since our DFT code can't add it with our PAW files that hold 4f electrons in the core."], "caution": "The crystal's structure or ground state is in some doubt; see the notes after the results.", "structure": {"cell": {"a": 4.147, "c": 9.767}, "sites": [["Tm", "2a", 0, 0, 0], ["Pt", "4d", 0, 0.5, 0.25], ["Si", "4e", 0, 0, 0.3825]], "relaxed_in": "r²SCAN", "starting_structure": "a measured one from the Crystallography Open Database"}, "values": {"unscreened_plasma_energy_of_free_electrons_eV": 5.19, "least_unscreened_plasma_energy_over_polarisations_eV": 4.8, "polarisation_of_plasmon_and_onset": "along c", "lowest_plasmon_eV": 17.02, "interband_onset_eV": null, "reflectance_percent": {"450 nm": 44, "550 nm": 50, "633 nm": 53, "650 nm": 56}, "permittivity_at_633_nm": {"ε1": -3.6, "ε2": 13}, "interband_ε2": {"0.5 eV": 38, "0.75 eV": 39, "1 eV": 28, "1.25 eV": 23, "1.5 eV": 19, "2 eV": 12, "3 eV": 11, "5 eV": 7.7}, "plasmonic_quality_−ε1/ε2_at_633_nm": 0.29, "colour_CIELAB": {"L*": 76, "a*": -1, "b*": 5, "C*": 5}, "sunlight_absorbed_by_an_opaque_piece_percent": 41, "daylight_through_a_10_nm_film_percent": 34, "width_of_hyperbolic_range_eV": 0.0, "absorption_of_a_small_sphere_in_water_um2_per_um3": {"400 to 700 nm": 22, "700 to 1350 nm": 5.8}, "mean_interband_ε2_from_800_to_2500_nm": 29}, "ground_state": {"method": "r²SCAN", "program": "our DFT code", "energy_above_hull_meV_per_atom": 65, "magnetic_order_without_4f_moments": "none"}, "notes_on_the_results": {"notes": ["The free electrons' plasma energy is 5.19 eV (4.8 across c and 5.9 along c). The plasmon is given for light polarised along c, where the crystal conducts best. That polarisation's ε₁ first rises through zero at 2.90 eV, but with an ε₂ of 5.4 that is too damped to count as a plasmon. The lowest zero that is sharp, or has little loss, is the plasmon at 17.02 eV.", "Up to 8 eV, the mean ε₂ of the transitions between bands has a local peak of 8.7 at 4.3 eV. For light polarised along c, the ε₂ of the transitions between bands is already over 1 at 0.3 eV, the lowest energy that is looked at, so no onset is given. A clear window, in which it stays under 1 just above the plasmon, is looked for only where the plasmon lies under 5 eV.", "At 633 nm, depending on the polarisation, it reflects 50% across c and 59% along c, a contrast of 9 points.", "The absorption of a small sphere of it in water has no strong, clear peak between 0.5 and 5 eV, but rises to 45 μm² per μm³ by 5 eV. The sphere's plasmon needs ε₁ near −3.5 and a small ε₂.", "From 2.04 eV to 2.84 eV, ε₁ is negative for one polarisation and positive for another, and that is the widest of several such stretches. But to count as hyperbolic it has to be larger in size than ε₂ in both, and no such range is 0.05 eV wide. Within that stretch it comes nearest at 2.36 eV, where ε is 2.2 + 14i across c and −5.7 + 8.8i along c.", "The remaining notes are on the crystal's structure and ground state.", "The crystal lies 65 meV per atom above another structure of this formula, one built by analogy with a form of ErPt₂Si₂, in space group P4/nmm."]}, "run_times": {"this_property": ["Our DFT code, r²SCAN single point with independent-particle optics (5 atoms, 864 k-points, 41 empty bands): 4.5 min on 4 vCPUs (AMD EPYC)."]}}